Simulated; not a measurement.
{"formula": "K2BaZn2O4", "space_group": "C2/m", "property": "band gap", "method": {"name": "HSE06, without phonons or spin–orbit coupling, but for the values that name the coupling", "program": "dft", "known_error": "In our tests on 31 oxides and halides of Zn, Cd, Ga, In, Ge, Sn or Sb, HSE06's gap was nearly always narrower than the measured one, by 0.55 eV on average."}, "notes": ["Coordinates of k are in the reciprocal axes of the conventional cell."], "structure": {"cell": {"a": 12.324, "b": 3.692, "c": 9.246, "beta": 129.55}, "sites": [["K", "4i", 0.1621, 0, 0.763], ["Ba", "2a", 0, 0, 0], ["Zn", "4i", 0.3596, 0, 0.6243], ["O", "4i", 0.2313, 0, 0.3568], ["O", "4i", 0.4505, 0, 0.1586]], "relaxed_in": "r²SCAN", "starting_structure": "a calculated one from the Alexandria database"}, "values": {"band_gap_eV": 3.36, "gap_type": "indirect", "valence_top_at": "zone-boundary point k = (0.5, 0.5, 0)", "conduction_bottom_at": "Γ", "least_direct_gap_eV": 3.5, "least_direct_gap_at": "Γ", "band_gap_with_spin_orbit_eV": 3.35}, "ground_state": {"method": "r²SCAN", "program": "dft", "energy_above_hull_meV_per_atom": 49, "band_gap_eV": 2.34, "magnetic_order": "none"}, "notes_on_the_results": {"notes": ["The gap with spin–orbit coupling is HSE06's, less the 0.01 eV that the coupling takes from the gap in r²SCAN on this structure."]}, "run_times": {"this_property": ["HSE06 single point with band energies (9 atoms, 60 k-points, bands at 5 k-points): 19 s on 16 vCPUs (Intel Xeon).", "r²SCAN+SOC single point with band energies (9 atoms, 60 k-points, with a search for the band edges over many further k-points): 17 s on 16 vCPUs (Intel Xeon).", "Together these used 9.6 vCPU-minutes.", "Of these, the runs added for a study of the band edges with spin–orbit coupling (methods run: r²SCAN+SOC) used 4.5 vCPU-minutes.", "A calculation may also rest on runs that weren't added for it."]}}